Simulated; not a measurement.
{"film": "amorphous In–Ga–Zn oxide (In:Ga:Zn = 5:1:3)", "defect": "none", "method": "Plane-wave PAW DFT in VASP 6.6.1, with the potentials In_d, Ga_d_GW, Zn, O and H, at 450 eV, in a periodic amorphous cell of about 72 metal atoms, made self-consistent at the one k-point (¼, ¼, ¼). Each run begins with a rough one in PBEsol, which in a charged cell gives a BRMIX warning, as it starts from neutral atoms. Every run is a single point at a structure that r²SCAN relaxed in our DFT code, in a cell that a learned potential had quenched. r²SCAN and LAK are meta-GGAs, and HSE06 is a screened hybrid. A shift is a core electron's binding energy, as XPS sees it, less its element's mean in the perfect cell. An initial-state shift has no hole, and is that of the depth of r²SCAN's 1s level, for the metals too. A shift with the hole comes from the cost in total energy of taking an electron from one atom's O 1s, In 3d, Ga 2p or Zn 2p shell and out of the cell, while the valence electrons relax, without spin, and the atoms and the other core electrons are held. That cost less the 1s level's depth is set against its mean over eight O, or two atoms of that metal, drawn at random from the perfect cell, and the difference is added to the initial-state shift. So a cell's drawn atoms of one element have the same mean shift in every method, and the methods' agreement on the metals is partly by construction. The crystals were relaxed in r²SCAN in VASP, and then run likewise. In, Ga and Zn count as bonded to O within 2.65, 2.35 and 2.5 Å, and to H within 2.45, 2.2 and 2.25, and H to O within 1.3.", "film's_making": "The film is modelled by 6 cubic, periodic and stoichiometric cells of 168 atoms, with no surface and no hydrogen of their own. A learned potential cooled each from a melt, at 10 K/ps from 1,900 to 700 K, at no pressure. 2 more of this film's cells were dropped for beginning to crystallise. r²SCAN relaxed the cells to zero pressure, though a cube keeps a shear stress of about 1 GPa, and aged them: it put a vacancy (neutral, and +2) or a proton at each O, or a hydride beside each metal atom, relaxed, undid that and relaxed again, and kept any form that was over 0.04 eV lower with no O–O or metal–metal bond. A wider search can still find lower ones. A sputtered or ALD film isn't made so, and its structure may differ.", "known_errors": "An initial-state shift can have the wrong sign beside a defect: in our first 450 or so defects, r²SCAN's hole added 0.4 to 1.0 eV at a hydroxyl, and took 0.3 to 1.0 eV from a metal with trapped electrons, 0.2 ± 0.1 from a hydride's metal and 0.1 ± 0.2 from an O beside a vacancy. Beside a charged defect that was alone, with no free carriers, the shifts would be roughly 0.2 eV higher for each positive charge and lower for each negative one, which can be 100% of them, and that isn't added. The few drawn atoms leave the zero of the shifts with a hole unsure by about 0.04 eV, or 8% of a shift of 0.5 eV. In five defects' cells, a cutoff of 600 eV or four k-points moved r²SCAN's shifts by at most 0.01 eV, or 2% of their mean size. Between gases, such shifts were within about 5% of those of PySCF with all electrons, though each metal had only two or three gases. No larger cell was tried, and no second code has repeated a film.", "lab_check": "Against hydroxyls' measured O 1s shifts in eight crystalline hydroxides and oxyhydroxides, r²SCAN's were 14% (0.16 eV) off on average, mostly too small, which passes our bar of 25%. LAK's and HSE06's were 12% off. In amorphous InGaZnO₄, ZnGa₂O₄ and ZnAl₂O₄, seven separations of O 1s from a metal's line, less the same in that metal's own oxide, were 92% (0.23 eV) off in r²SCAN, which misses that bar, though the sources themselves scatter by 0.1 to 0.3 eV. The shifts of metal–metal bonds in GaSe and InSe had the right sign and were 33% too small, but are too few for a test. No shift at a vacancy or a hydride was checked.", "series": "XPS shifts: perfect cells of amorphous In–Ga–Zn oxide (In:Ga:Zn = 5:1:3)", "cell": {"name": "cell 4", "atoms": "In40 Ga8 Zn24 O96", "side_Å": 13.02, "film's_density_g/cm³": 6.31}, "atoms": [{"line": "In 3d of atom 22", "neighbours": "O at 2.09, 2.10, 2.18, 2.27, 2.33 and 2.40 Å; nearest metal Zn at 3.08 Å", "initial-state_shift_in_r²SCAN_eV": -0.23, "shift_with_the_hole_eV": {"r²SCAN": -0.22, "LAK": -0.23, "HSE06": -0.25}}, {"line": "In 3d of atom 28", "neighbours": "O at 2.11, 2.12, 2.13, 2.15 and 2.29 Å; nearest metal In at 3.18 Å", "initial-state_shift_in_r²SCAN_eV": 0.41, "shift_with_the_hole_eV": {"r²SCAN": 0.41, "LAK": 0.41, "HSE06": 0.43}}, {"line": "Ga 2p of atom 46", "neighbours": "O at 1.84, 1.85, 1.85 and 1.90 Å; nearest metal Zn at 2.99 Å", "initial-state_shift_in_r²SCAN_eV": -0.12, "shift_with_the_hole_eV": {"r²SCAN": -0.09, "LAK": -0.11, "HSE06": -0.08}}, {"line": "Ga 2p of atom 47", "neighbours": "O at 1.94, 1.97, 2.00, 2.02, 2.06 and 2.20 Å; nearest metal Zn at 2.87 Å", "initial-state_shift_in_r²SCAN_eV": -0.16, "shift_with_the_hole_eV": {"r²SCAN": -0.19, "LAK": -0.17, "HSE06": -0.2}}, {"line": "Zn 2p of atom 60", "neighbours": "O at 1.91, 1.97, 2.01 and 2.07 Å; nearest metal Zn at 3.07 Å", "initial-state_shift_in_r²SCAN_eV": -0.25, "shift_with_the_hole_eV": {"r²SCAN": -0.24, "LAK": -0.26, "HSE06": -0.25}}, {"line": "Zn 2p of atom 61", "neighbours": "O at 1.92, 1.97, 1.98 and 2.17 Å; nearest metal In at 2.91 Å", "initial-state_shift_in_r²SCAN_eV": 0.58, "shift_with_the_hole_eV": {"r²SCAN": 0.57, "LAK": 0.58, "HSE06": 0.58}}, {"line": "O 1s of atom 72", "neighbours_(and_how_many_O_each_metal_has)": "Ga at 1.97 Å (6 O), In at 2.10 Å (6 O), In at 2.11 Å (6 O), In at 2.40 Å (5 O)", "initial-state_shift_in_r²SCAN_eV": -0.23, "shift_with_the_hole_eV": {"r²SCAN": -0.21, "LAK": -0.21, "HSE06": -0.2}}, {"line": "O 1s of atom 80", "neighbours_(and_how_many_O_each_metal_has)": "Zn at 1.98 Å (4 O), In at 2.08 Å (5 O), In at 2.12 Å (5 O)", "initial-state_shift_in_r²SCAN_eV": -0.56, "shift_with_the_hole_eV": {"r²SCAN": -0.68, "LAK": -0.66, "HSE06": -0.69}}, {"line": "O 1s of atom 82", "neighbours_(and_how_many_O_each_metal_has)": "In at 1.99 Å (5 O), In at 2.04 Å (6 O), In at 2.11 Å (6 O)", "initial-state_shift_in_r²SCAN_eV": -0.33, "shift_with_the_hole_eV": {"r²SCAN": -0.26, "LAK": -0.25, "HSE06": -0.24}}, {"line": "O 1s of atom 119", "neighbours_(and_how_many_O_each_metal_has)": "Zn at 1.94 Å (4 O), In at 2.16 Å (6 O), In at 2.17 Å (6 O), In at 2.23 Å (6 O)", "initial-state_shift_in_r²SCAN_eV": 0.11, "shift_with_the_hole_eV": {"r²SCAN": 0.06, "LAK": 0.07, "HSE06": 0.05}}, {"line": "O 1s of atom 123", "neighbours_(and_how_many_O_each_metal_has)": "Zn at 1.95 Å (4 O), Ga at 2.06 Å (5 O), In at 2.10 Å (5 O), In at 2.34 Å (6 O)", "initial-state_shift_in_r²SCAN_eV": 0.16, "shift_with_the_hole_eV": {"r²SCAN": 0.13, "LAK": 0.12, "HSE06": 0.14}}, {"line": "O 1s of atom 131", "neighbours_(and_how_many_O_each_metal_has)": "Zn at 1.96 Å (4 O), In at 2.04 Å (5 O), In at 2.15 Å (5 O), In at 2.41 Å (6 O)", "initial-state_shift_in_r²SCAN_eV": 0.09, "shift_with_the_hole_eV": {"r²SCAN": 0.05, "LAK": 0.02, "HSE06": 0.06}}, {"line": "O 1s of atom 149", "neighbours_(and_how_many_O_each_metal_has)": "Ga at 1.86 Å (4 O), Zn at 1.96 Å (4 O), In at 2.22 Å (6 O), In at 2.41 Å (6 O)", "initial-state_shift_in_r²SCAN_eV": 0.02, "shift_with_the_hole_eV": {"r²SCAN": 0.14, "LAK": 0.15, "HSE06": 0.13}}, {"line": "O 1s of atom 154", "neighbours_(and_how_many_O_each_metal_has)": "Zn at 1.92 Å (4 O), In at 2.04 Å (6 O), In at 2.06 Å (6 O)", "initial-state_shift_in_r²SCAN_eV": -0.33, "shift_with_the_hole_eV": {"r²SCAN": -0.32, "LAK": -0.32, "HSE06": -0.33}}], "initial-state_shifts_of_all_its_atoms_in_r²SCAN_eV": {"In": {"atoms": 40, "standard_deviation": 0.23, "least": -0.47, "most": 0.41, "mean_by_neighbours,_where_three_or_more_have_them": {"the 18 with 5 O": 0.1, "the 22 with 6 O": -0.08}}, "Ga": {"atoms": 8, "standard_deviation": 0.13, "least": -0.16, "most": 0.16, "mean_by_neighbours,_where_three_or_more_have_them": {"the 6 with 4 O": 0.02}}, "Zn": {"atoms": 24, "standard_deviation": 0.28, "least": -0.4, "most": 0.65, "mean_by_neighbours,_where_three_or_more_have_them": {"the 21 with 4 O": 0.04, "the 3 with 5 O": -0.29}}, "O": {"atoms": 96, "standard_deviation": 0.34, "least": -0.76, "most": 0.92, "mean_by_neighbours,_where_three_or_more_have_them": {"the 5 with In2Ga": -0.01, "the 9 with In2GaZn": 0.1, "the 7 with In2Zn": -0.35, "the 16 with In2Zn2": 0.1, "the 8 with In3": -0.39, "the 4 with In3Ga": -0.06, "the 21 with In3Zn": 0.06, "the 9 with In4": -0.21, "the 3 with InGaZn": 0.15, "the 6 with InGaZn2": 0.46}}}, "mean_binding_energy_of_O_1s_less_a_metal_line's,_less_the_same_in_its_crystalline_oxide_eV": {"In 3d, against In₂O₃": {"r²SCAN": 0.1, "LAK": 0.08, "HSE06": 0.06}, "Ga 2p, against β-Ga₂O₃": {"r²SCAN": -0.4, "LAK": -0.42, "HSE06": -0.4}, "Zn 2p, against ZnO": {"r²SCAN": -0.51, "LAK": -0.5, "HSE06": -0.5}}, "mean_seconds_for_one_hole_on_16_vCPUs,_with_the_last_two_starting_from_r²SCAN's_orbitals": {"the start in PBEsol": 243, "r²SCAN": 403, "LAK": 524, "HSE06": 2315}, "run_times": ["r²SCAN ground state, with core levels and field gradients, in VASP (168 atoms): 646 s on 16 vCPUs (AMD EPYC).", "single points with a core hole in r²SCAN, then LAK, then HSE06, in VASP, 14 runs (168 atoms): 2,324 to 4,288 s each on 16 vCPUs (AMD EPYC, Intel Xeon).", "LAK ground state, with core levels and field gradients, in VASP (168 atoms): 1,178 s on 16 vCPUs (AMD EPYC).", "HSE06 ground state, with core levels and field gradients, in VASP (168 atoms): 2,788 s on 16 vCPUs (AMD EPYC)."]}